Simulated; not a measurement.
{"formula": "BiI3", "space_group": "P-31m", "property": "point defect", "of": {"defect": "Zr on Bi's site"}, "method": {"name": "r²SCAN+rVV10 supercell at one k-point, searched from several starting structures in PBEsol, corrected for its size, and set against HSE06's band edges", "program": "VASP 6.6.1, with our DFT code for the band edges and the permittivity, and pydefect 0.10.1 for the correction"}, "notes": ["Charges from +1 to −3 were calculated, in a supercell of 48 atoms whose images lie 13.0 Å apart. There, at one mean-value k-point, away from Γ, VASP relaxed 21 defect structures with PBEsol, and then, with r²SCAN+rVV10, the best at each charge that the defect held. A relaxation stops, often at its first step in the second functional, once it is predicted to gain under 4 meV more in the first or 8 meV in the second, and that gain is counted. One that runs out of steps may have up to 50 meV left. The size correction (after Kumagai and Oba) uses a static permittivity of 6.0 to 17.3 by axis.", "The remaining notes are on the crystal's structure and ground state.", "Without spin–orbit coupling, the gap in r²SCAN+rVV10 of a compound of Pb, Bi or Po can be far wider than the real one, as it is in PbTe and Bi₂Te₃.", "With spin–orbit coupling a gap in r²SCAN+rVV10 is usually too narrow, so it needn't be nearer the real one than the gap without."], "caution": "Some of these results are doubtful; see the notes after them.", "values": {"host_band_gap_eV": 2.88, "stable_charges": [1, 0, -1, -3], "transition_levels": [{"charges": "+1/0", "above_valence_band_eV": 1.92, "below_conduction_band_eV": 0.96, "kind": "electron localised at the defect"}, {"charges": "0/-1", "above_valence_band_eV": null, "below_conduction_band_eV": null}, {"charges": "-1/-3", "above_valence_band_eV": 2.66, "below_conduction_band_eV": 0.22}], "formation_energy_with_fermi_level_at_valence_band_top_eV": {"+1": -1.48, "0": 0.45, "-1": 3.09, "-2": 5.85, "-3": 8.4}, "formation_energy_with_fermi_level_in_mid_gap_eV": -0.03, "growth_for_these_energies": {"chemical_potentials_from_elements_at_0_K_eV": {"Zr": -2.58, "Bi": 0.0}, "in_equilibrium_with": ["elemental Bi", "solid ZrI₄ from the Materials Project"]}, "unpaired_electrons": {"+1": 0, "0": 1, "-1": 0, "-3": 2}, "capture_of_a_carrier": {"charge_before": 0, "captures": "hole", "zero_phonon_line_eV": 1.92, "relaxation_energy_eV": 0.27, "mean_phonon_energy_meV": 14, "huang_rhys_factor": 19.0, "classical_barrier_to_nonradiative_capture_eV": 2.48, "emission_peak_if_radiative_eV": 1.65, "emission_width_at_300_K_eV": 0.28}}, "structure": {"cell": {"a": 7.532, "c": 7.001}, "sites": [["Bi", "2c", "1/3", "2/3", 0], ["I", "6k", 0.3336, 0, 0.2572]], "relaxed_in": "r²SCAN+rVV10", "starting_structure": "a calculated one from the Materials Project"}, "ground_state": {"method": "r²SCAN+rVV10", "program": "our DFT code", "energy_above_hull_meV_per_atom": 0, "magnetic_order": "none"}, "notes_on_the_results": {"notes": ["Aligned by the mean electrostatic potential, HSE06's valence-band top lies 0.23 eV below r²SCAN+rVV10's, and its conduction-band bottom 0.10 eV above r²SCAN+rVV10's, whose gap is 2.55 eV with the supercell's settings. These values leave out spin–orbit coupling, which narrows the ground state's gap by 1.29 eV. Unless it is said below, a deep level stays put while those edges move, so its depth changes by that edge's shift.", "At the level (+1/0) the electron is localised on a single Zr (one with 6 I neighbours). Its energy is taken from the orbital that it fills, in the distorted cell with that orbital empty, since r²SCAN would spread it out, and moves with the conduction-band bottom from r²SCAN to HSE06. The level (0/−1) isn't settled, since if the localised electron comes out too deep, it comes out too near the conduction band. The crossing (+1/−1) doesn't depend on that, and lies 2.28 eV above the valence-band top. The level (−1/−3) takes more than one electron at once (negative U), and there the charge −2 lies 0.10 eV higher.", "At a charge of +1, it has 6 I at 2.89 Å, where Bi had 6 I at 3.09 Å. At a charge of −1, it has 6 I at 2.91 to 3.08 Å and 1 Bi at 3.10 Å, where Bi had 6 I at 3.09 Å, and lies 0.5 Å off the site, and one Bi atom has moved 0.8 Å towards the defect's site. At a charge of −3, with two unpaired electrons and 63% of the atoms' spin on one Bi and one Zr, it has 1 Bi at 2.90 Å and 6 I at 2.95 to 3.11 Å, where Bi had 6 I at 3.09 Å, and lies 0.5 Å off the site, and one Bi atom has moved 1.0 Å towards the defect's site. At a charge of 0 the defect has the localised electron. 78% of its orbital is on one Zr, with 6% on one Bi, 4.4 Å away. The Zr's 6 bonds to I, of 2.89 Å, lengthen by between 0.01 and 0.07 Å.", "By these energies the crystal can't form from I₂ at 1000 K and 1 bar (−1.06 eV for I), so the growth that needs the least of that gas is taken, whether or not it is the best.", "At a charge of 0 the defect can capture a hole from the valence-band top, which frees 1.92 eV. The atoms then move, by 2.7 amu^½ Å in mass-weighted distance, and give 0.27 eV to phonons, so the emission peaks at 1.65 eV. Of that relaxation, 0.15 eV is the correction for the cell's size, mostly for the ions' polarisation beyond it. The motion and its forces are only those within the cell. By the forces that set off that motion, the phonons' mean energy is 14 meV, and so the Huang–Rhys factor is 19. That makes the band 0.15 eV wide at half its height in the cold, and 0.28 eV at 300 K. The two states' parabolas cross 2.5 eV up, which is the classical barrier to capture without light. Any error in HSE06's gap passes into these energies. Stiff modes rule the phonons' mean energy, so the Huang–Rhys factor is a lower bound. The hole is taken from its band's edge, though by this method it first traps itself in this crystal, by 0.34 eV, which would lower the zero-phonon line by as much. In our tests in GaN, this method's emission peaks were 0.15 to 0.9 eV too low.", "Where Zr has a partly filled d or f shell, its levels are less sure, since r²SCAN misplaces such a shell. That near the conduction-band bottom, and at so high a charge, (−1/−3) may not lie in the gap at all, given the error of the correction for the cell's size.", "By this method an electron also traps itself in the perfect crystal, by 0.20 eV, so no more than the rest of its depth binds it to the defect.", "These numbers aren't settled, and are only for information. Counted from the valence-band top, the runs put the level (0/−1) at 2.64 eV.", "With the Fermi level less than 1.48 eV above the valence-band top, or less than 0.08 eV below the conduction-band bottom, its energy is below zero, so it would form until it had pushed the Fermi level back.", "By this method, the last electron at a charge of −3 is bound hardly more deeply, if at all, than one that traps itself in the perfect crystal, which gains 0.20 eV with its self-interaction avoided. So it may belong or pass to the host, and that charge may not be stable. Each charge's spin was chosen at a k-point that splits degenerate levels, and in PBEsol unless another came close there, so a higher one may be the true one. Only the nearest neighbours are listed, so longer bonds may be left out. In such a compound of Bi, HSE06's gap may be too wide as well as too narrow, and the levels' depths err with it. The edges' error also passes into the formation energies of charged states, and of those with a shallow or localised carrier."], "on_the_method": {"known_error": "Twenty donors' levels were 0.15 eV from measured ones on average, but the seven deeper than 0.1 eV were 0.4 off and the worst 1.4; formation energies were 0.5 eV off for Schottky and Frenkel pairs, nearly all in halides, and a like calculation of neutral oxygen vacancies was 0.8 eV off."}}, "run_times": {"this_property": ["Our DFT code, r²SCAN single point, 2 runs (8 atoms): 8 s (36 k-points) and 12 s (150 k-points) on 4 vCPUs (AMD EPYC).", "Our DFT code, r²SCAN single point with band energies, 3 runs (8 atoms, 36 k-points): from 8 s (bands at 3 k-points) to 15 s (bands at 38 k-points) on 4 vCPUs (AMD EPYC), summing to 34 s.", "Our DFT code, HSE06 single point (8 atoms, 36 k-points): 43 s on 16 vCPUs (AMD EPYC).", "Our DFT code, r²SCAN single point with band energies (8 atoms, 4×4×4 k-mesh, bands at 4 k-points): 11 s on 4 vCPUs (AMD EPYC).", "Our DFT code, r²SCAN DFPT Γ-point phonons, permittivity and Born charges with their ground state (8 atoms, 4×4×4 k-mesh, further k-points of its own for the field's response): 37 s on 16 vCPUs (AMD EPYC).", "pydefect, finite-size charge corrections, 29 runs: 2 to 3 s each on 4 vCPUs, summing to 76 s.", "Its runs, timed or not, include those on the perfect crystal, and any on an element, but not those behind its hull of competing phases."]}}